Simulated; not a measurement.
{"formula": "HfCrZn4", "space_group": "F-43m", "property": "electric field gradients and quadrupole couplings", "method": {"name": "r²SCAN", "program": "dft", "known_error": "In our tests on 74 crystals, none a known magnet or with a U, 83 quadrupole couplings lay typically 10% from the measured ones, but small ones can be far off, and in four salts with nearly degenerate d orbitals Fe's Mössbauer splittings were mostly 1.6 to 3 times too large."}, "notes": ["The gradients are for atoms at rest. Vzz is the tensor's principal value of largest size. A coupling is the size of eQVzz/h, for the isotope's tabulated quadrupole moment Q (Stone, IAEA, INDC(NDS)-0833, 2021).", "Spin–orbit coupling is left out, which can move the gradients at and beside Hf. In our tests it moved some heavy elements' by next to nothing, and Bi's in Bi₂Se₃ by over half.", "The gradients are those of the magnetic state, whose order, uneven filling of the orbitals or slight distortion can give a site a gradient or an asymmetry that the structure's symmetry forbids. Where it makes a site's atoms differ, the largest is given. An NQR line leaves out the hyperfine field of that order, which would split it.", "The remaining notes are on the crystal's structure and ground state.", "r²SCAN puts the magnetic metals Cr, Fe and Co too low in energy beside many of their compounds, so one that has been made can seem unstable, most of all where that element is among its competing phases.", "r²SCAN can give a metal moments that are too large, or that the real one lacks, and can choose the wrong order."], "values": {"sites": {"Hf": {"Vzz_1e21_V_per_m2": 0.0}, "Cr": {"Vzz_1e21_V_per_m2": 0.0}, "Zn": {"Vzz_1e21_V_per_m2": 1.36, "asymmetry": 0.0, "Vzz_axis": "along ⟨111⟩", "isotope": "67Zn", "quadrupole_coupling_size_MHz": 4.02, "highest_NQR_line_MHz": 1.2}}}, "structure": {"cell": {"a": 7.096}, "sites": [["Hf", "4a", 0, 0, 0], ["Cr", "4c", 0.25, 0.25, 0.25], ["Zn", "16e", 0.6246, 0.6246, 0.6246]], "relaxed_in": "r²SCAN", "starting_structure": "a calculated one from the Alexandria database"}, "ground_state": {"method": "r²SCAN", "program": "dft", "energy_above_hull_meV_per_atom": 70, "magnetic_order": "ferromagnetic"}, "notes_on_the_results": {"notes": ["Among the atoms of Zn, Vzz lies along 4 different directions."]}, "run_times": {"this_property": ["r²SCAN single point with electric field gradients, 2 runs (6 atoms, spin-polarised): 55 s (13×13×13 k-mesh) and 94 s (16×16×16 k-mesh) on 4 vCPUs (AMD EPYC)."]}}